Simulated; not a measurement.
{"formula": "Lu6WO12", "space_group": "R-3", "property": "relaxed structure and formation energy", "method": {"name": "r²SCAN", "program": "dft", "known_error": "On oxides and halides in our tests, it missed measured formation enthalpies by 0.07 eV per atom and volumes by 1% on average. Its competing phases and elements may have used one too. Put on one zero, their energies agreed within 0.13 meV per atom in nine of ten, but about one magnetic run in fifty ended in another state."}, "notes": ["A learned potential took the relaxation's first steps, and DFT finished it. No distortion of lower symmetry was looked for, except any that an order of spins or orbitals brings, so the crystal may be unstable against one.", "The values with spin–orbit coupling rest on a further run, with no atom moved. All the others leave it out.", "The hull is built from a list of measured and predicted phases of these elements, in the same method. Most of those were relaxed by a learned potential and then loosely by DFT, which in a few left the potential's cell as it was.", "In our tests the cohesive energies of 22 transition metals missed by 0.4 eV per atom on average, and a compound carries its elements' errors in proportion.", "A label such as O1 counts that element's sites, in the structure's order.", "The formation energy is relative to hcp Lu (ferromagnetic in r²SCAN, unlike the real metal; the moments lower that metal by about 25 meV per Lu atom), bcc W and O₂ molecules.", "Our list of phases has no other structure of this formula, so none was compared.", "The relaxed crystal is itself among the listed phases, one from the Materials Project.", "In a wide-gap oxide of Ti, V, Nb, Ta, Mo or W, the gap in r²SCAN is typically 0 to 15% below the measured edge of absorption, by our tests.", "With spin–orbit coupling a gap in r²SCAN is usually too narrow, so it needn't be nearer the real one than the gap without."], "values": {"formation_energy_eV_per_atom": -3.596, "energy_above_hull_meV_per_atom": 0, "cohesive_energy_eV_per_atom": 7.18, "band_gap_eV": 3.05, "gap_is_direct": false, "least_direct_gap_eV": 3.13, "density_g_per_cm3": 9.76, "volume_Å3_per_atom": 12.77, "magnetic_order": "none", "formation_energy_with_spin_orbit_eV_per_atom": -3.589, "band_gap_with_spin_orbit_eV": 2.81, "least_direct_gap_with_spin_orbit_eV": 2.91, "dimensions_of_bonding": 3, "is_polar": false, "nearest_neighbours_Å": {"W–O": 1.93, "Lu–O": 2.14}, "neighbours": {"Lu": "7 O (6 at 2.14 to 2.35 and 1 at 2.68 Å)", "W": "6 O at 1.93 Å [WO₆ octahedron, angles 87 to 93°]", "O1": "4 Lu at 2.14 to 2.24 Å", "O2": "1 W at 1.93 Å and 3 Lu (1 at 2.31, 1 at 2.35 and 1 at 2.68 Å)"}, "shortest_distances_of_other_pairs_Å": {"Lu–Lu": 3.45, "Lu–W": 3.54}, "lowest_mixture_of_other_formulas": [{"formula": "Lu2O3", "space_group": "Ia-3", "share_of_atoms": 0.526, "formation_energy_eV_per_atom": -3.86, "structure_is_from": "the Materials Project"}, {"formula": "Lu2WO6", "space_group": "P2/c", "share_of_atoms": 0.474, "formation_energy_eV_per_atom": -3.282, "structure_is_from": "the Materials Project"}], "energy_above_that_mixture_meV_per_atom": -10}, "structure": {"cell": {"a": 9.601, "c": 9.118}, "sites": [["Lu", "18f", 0.0395, 0.2535, 0.6422], ["W", "3a", 0, 0, 0], ["O", "18f", 0.0301, 0.2209, 0.3981], ["O", "18f", 0.0338, 0.1836, 0.8852]], "relaxed_in": "r²SCAN", "before_relaxation": {"source": "a calculated one from the Alexandria database", "space_group": "R-3", "cell": {"a": 9.64, "c": 9.149}, "sites": [["Lu", "18f", 0.0374, 0.2517, 0.6416], ["W", "3a", 0, 0, 0], ["O", "18f", 0.0291, 0.2203, 0.3979], ["O", "18f", 0.0312, 0.185, 0.8841]]}}, "notes_on_the_results": {"notes": ["Through its 7 O, Lu shares edges with 8 Lu and 1 W, and corners with 2 Lu and 1 W. Through its 6 O, W shares edges with 6 Lu, and corners with 6 Lu.", "No moments survive from a start with parallel spins.", "The band gap is indirect, from a point near k = (0.4, −0.33, 0.23) to a point near k = (0.02, 0.92, 0.02). The least direct gap lies at a point near k = (0.55, 0.3, 0.09). Here k is in the reciprocal axes of the conventional cell."]}, "run_times": {"relaxation_and_ground_state": ["The learned potential PET-MAD, first guess at the structure, which DFT may not use (19 atoms): 13 s on 4 vCPUs (AMD EPYC).", "r²SCAN single point, 3 runs (19 atoms): from 9 s (28 k-points) to 23 s (160 k-points) on 4 vCPUs, summing to 53 s.", "r²SCAN relaxation (19 atoms, 54 k-points, 6 steps): 8 s on 16 vCPUs (AMD EPYC).", "r²SCAN single point with band energies, 2 runs (19 atoms, 54 k-points): 9 s (bands at 63 k-points) and 9 s (bands at 52 k-points) on 16 vCPUs (AMD EPYC).", "r²SCAN single point with band energies (19 atoms, 54 k-points, bands at 15 k-points): 15 s on 4 vCPUs (AMD EPYC).", "r²SCAN+SOC single point with band energies, 2 runs (19 atoms, 28 k-points): 14 s (bands at 12 k-points) and 21 s (with a search for the band edges over many further k-points) on 16 vCPUs (AMD EPYC).", "Together these used 22 vCPU-minutes."]}}